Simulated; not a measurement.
{"title": "CH₃F breaking its C–F bond, on bare wurtzite ZnO(10-10)", "sort": "an etchant's dissociation", "process": "chemical etching, by neutral molecules or atoms in a vacuum, with no ions, light or solvent", "equation": "the surface + CH₃F(g) → CH₃ (on 1 O) + F (on 2 Zn)", "notation": "A star marks an atom that is bound to the rest of the solid, a dot a dangling bond, and (g) one molecule or atom in the gas.", "surface": "bare wurtzite ZnO(10-10).", "molecules": ["CH₃F, fluoromethane"], "series": [{"series": "A molecule breaks one of its bonds on a bare surface (the surface: bare wurtzite ZnO(10-10))", "what_changes": "the etchant", "here": "CH₃F"}, {"series": "A molecule breaks one of its bonds on a bare surface (the etchant: CH₃F)", "what_changes": "the surface and its site", "here": "bare wurtzite ZnO(10-10)"}], "method": {"slab": "The slab was cut from the bulk crystal, with 4 bilayers, of which the lowest 2 are held. Its back is bare and relaxed. For this record DFT relaxed all but the 64 held atoms of the slab's 128 (Zn₆₄O₆₄), in a periodic cell of 12.90 by 10.39 Å at 90° (1.34 nm²) that is 25 Å high. The cell's sides and the held atoms' places were set beforehand, with our DFT code, another plane-wave PAW code.", "dft": "Plane-wave PAW DFT in VASP 6.6.1, with a cutoff of 500 eV, the Γ point alone, Gaussian smearing of 0.01 eV and a dipole correction. Each gas is one molecule in a box, at the same cutoff. The PAW datasets are VASP's C_GW_new, F_GW_new, H_GW, O_GW_new and Zn_GW, whose projectors are applied in real space on slabs. Structures were converged on r²SCAN+rVV10's own forces, to 0.03 eV/Å unless a doubt says otherwise, by our optimiser, in which a learned potential only chooses the next point. Each energy is then a single point from a fresh start, with its total moment held at a whole number. Where a closed shell on a slab had orbitals that polarise easily, or a narrow gap, a start with opposed moments was tried too, and a triplet if that won, if the gap was narrow or, in r²SCAN+rVV10, if one atom had filled and empty levels close together. A molecule with a small gap was tried at other total moments. Other methods began from r²SCAN+rVV10's moments, and on a slab kept an open shell's total. The lowest state is given, and that search can miss a lower one. The values in HSE06-D3(BJ), rev-vdW-DF2 and RPBE are such single points on r²SCAN+rVV10's structures, and not those methods' own minima or saddles. RPBE has no dispersion term, so can put a state that dispersion binds, as it does a large adsorbed molecule, far too high. Short launches in RPBE start each run, seed its spins, and print the charges of r²SCAN+rVV10's orbitals, which they then hold still. Their energies and forces, of which VASP can warn, aren't used. HSE06's exact exchange is on VASP's coarser grid (PRECFOCK = Fast), which by an estimate puts about 1% of such cases off by 0.02 to 0.05 eV, or over 10% of a small value.", "search": "Paths were searched with the potential PET-MAD (PET-MAD-S 1.6, learned from r²SCAN without spin), with D3(BJ) added. From 3 choices of reacting atoms it relaxed 101 poses with the bonds half made, tried to climb from 9 of them to saddles, and drove the bonds from 10 other starts, and found 19 paths, repeats included. 5 of the lowest paths were then tried in DFT. Each saddle has a negative curvature in DFT, and was followed down on both sides. A lower path, or another reaction altogether, may exist. Any barrier between the gas and the path's start wasn't searched for in DFT. Beside those counts, a second search from 25 new starts, with another learned potential, offered DFT two further paths. The lowest product was sought from poses of the whole gas, and then by 199 relaxations in another learned potential, with the fragments set down at random sites or as in like cases' products. DFT relaxed 4 of the forms that those searches gave. The times that are listed leave out those searches' runs on the potentials. ", "zero_point_terms": "They are harmonic, from the vibrations of 13 atoms at and around the reacting bonds, with all the others held. DFT's are from central differences of 0.03 Å, which soften the turning of an X–H, so that a free H₂'s or HF's reads up to about 200i cm⁻¹. "}, "known_errors": ["This sort of step hasn't been checked against measurements. Where 17 saddles from the same search were set against experiments, mostly for small molecules on silicon and metals, r²SCAN+rVV10's energy from the gas was off by 0.38 eV on average (70% of their mean size), and too low in 16. These checks, and any counts of repeated searches, are from calculations in our DFT code, another code. The quickest 26 of 28 steps that were searched afresh in both codes had the same sort of outcome, though in one a search found only a part of the path. Their r²SCAN+rVV10 barriers and other energies differed by a mean 0.018 eV (under 2%), and by at most 0.05 eV but for two reaction energies (0.13 and 0.28 eV), whose searches probably found different products. The other 2 weren't compared.", "In a random 44 steps with a whole barrier, a harder search from another seed moved that by a mean 0.04 eV (3%), and lowered no highest saddle by over 0.05 eV, but in two it found only a barrier 0.3 or 0.5 eV (5 or 48%) higher. Of eight with a partial or stray path, it lowered one by 1.05 eV (75% of those barriers' mean). Of 11 with no barrier, it gave a saddle in one. ", "Energies are electronic ones, extrapolated to no smearing, with no zero-point, thermal or entropy terms and no spin–orbit coupling. They hold for this slab and coverage, and the slab's size wasn't varied for this case.", "The usual search tries only some starts, at nearby pairs of sites, so for a dissociation it can miss a much easier route, such as an attack from another side or by a farther atom."], "reacting_bonds": {"mechanism_searched": "One C–F bond parts. The halves were drawn towards open atoms of the surface, but are free to end anywhere, or to part further.", "site_and_mechanism": "with F drawn to Zn and C to O", "bonds_to_break": ["F133–C129"], "pairs_that_the_search_drew_together": ["Zn113–F133", "O122–C129"]}, "outcome": "One saddle was found on the path. The lowest product found with no other bond of the gas parted is another form of CH₃ (on 1 O) + F (on 2 Zn). At the saddle O122–C129 is 2.01 Å and the angle O122–C129–F133 is 148°, so O122 attacks from behind the bond. ", "values": [{"quantity": "barrier", "definition": "The energy of the saddle less that of the path's start.", "eV": {"r²SCAN+rVV10": 1.41, "HSE06-D3(BJ)": 1.63, "rev-vdW-DF2": 1.35, "RPBE": 1.5}, "agreement": "The slab's 3 methods with dispersion span 0.28 eV, or 20% of r²SCAN+rVV10's value.", "zero_point_term_to_add_eV": {"r²SCAN+rVV10": -0.03}}, {"quantity": "saddle's energy from the gas", "definition": "The energy of the saddle less that of the reactants apart. It's negative where the saddle lies below the gas's level.", "eV": {"r²SCAN+rVV10": 0.79, "HSE06-D3(BJ)": 1.12, "rev-vdW-DF2": 0.88, "RPBE": 1.45}, "agreement": "The slab's 3 methods with dispersion agree on the sign, and span 0.33 eV, or 42% of r²SCAN+rVV10's value. RPBE, without dispersion, has the same sign as r²SCAN+rVV10.", "zero_point_term_to_add_eV": {"r²SCAN+rVV10": 0.0}}, {"quantity": "reverse barrier", "definition": "The energy of the saddle less that of the path's end.", "eV": {"r²SCAN+rVV10": 2.06, "HSE06-D3(BJ)": 2.25, "rev-vdW-DF2": 1.95, "RPBE": 2.02}, "agreement": "The slab's 3 methods with dispersion span 0.30 eV, or 15% of r²SCAN+rVV10's value.", "zero_point_term_to_add_eV": {"r²SCAN+rVV10": -0.03}}, {"quantity": "adsorption energy", "definition": "The energy of the path's start less that of the reactants apart. It's negative where the gas binds, before it reacts. Only places near the reacting sites were searched.", "eV": {"r²SCAN+rVV10": -0.62, "HSE06-D3(BJ)": -0.52, "rev-vdW-DF2": -0.47, "RPBE": -0.05}, "agreement": "The slab's 3 methods with dispersion agree on the sign, and span 0.15 eV, or 24% of r²SCAN+rVV10's value. RPBE, without dispersion, has the same sign as r²SCAN+rVV10.", "zero_point_term_to_add_eV": {"r²SCAN+rVV10": 0.03}}, {"quantity": "reaction energy", "definition": "The energy of the path's end less that of the reactants apart. It's negative where the step releases energy. The product is the minimum in which this path ends, and may not be the lowest.", "eV": {"r²SCAN+rVV10": -1.27, "HSE06-D3(BJ)": -1.13, "rev-vdW-DF2": -1.07, "RPBE": -0.57}, "agreement": "The slab's 3 methods with dispersion agree on the sign, and span 0.20 eV, or 16% of r²SCAN+rVV10's value. RPBE, without dispersion, has the same sign as r²SCAN+rVV10.", "zero_point_term_to_add_eV": {"r²SCAN+rVV10": 0.03}}, {"quantity": "reaction energy to the lowest product found", "definition": "The energy of the same bond's splitting, to the lowest product found, which DFT reached by another path. No path to that product is given. This case's series take this value. Its route or site: with F drawn to Zn and C to O. In it Zn113 is bonded to O105, O107, F133 and O121; O121 is bonded to C129, Zn97, Zn99 and Zn113; C129 is bonded to H130, H131, H132 and O121; F133 is bonded to Zn113 and Zn115.", "eV": {"r²SCAN+rVV10": -1.59, "HSE06-D3(BJ)": -1.45, "rev-vdW-DF2": -1.37, "RPBE": -0.84}, "agreement": "The slab's 3 methods with dispersion agree on the sign, and span 0.22 eV, or 14% of r²SCAN+rVV10's value. RPBE, without dispersion, has the same sign as r²SCAN+rVV10."}], "rate_constants": {"about": "log₁₀ of rates in s⁻¹ over one saddle at one site, by harmonic transition-state theory. Each takes its method's energies, and r²SCAN+rVV10's quantum vibrations of the atoms that the zero-point terms cover, with those under 50 cm⁻¹ raised to that. The spread is that of the methods with dispersion. It isn't the whole error, since tunnelling, other paths, anharmonic motion and the other atoms' entropy are left out. None is given where a barrier is too low for the theory, or from a molecule that the method binds by under 3kT. They haven't been checked against measurements, and aren't rates of growth or etching.", "tables": [{"of": "From the gas over the saddle. It's for a free site and an ideal gas at 1 Torr, and holds while adsorbed molecules mostly desorb again. None is given where they would mostly fill the site.", "rates": [{"celsius": 25, "log10_per_second": {"r²SCAN+rVV10": null, "HSE06-D3(BJ)": -17.5, "rev-vdW-DF2": -13.4, "RPBE": -23.2}}, {"celsius": 250, "log10_per_second": {"r²SCAN+rVV10": -6.0, "HSE06-D3(BJ)": -9.1, "rev-vdW-DF2": -6.8, "RPBE": -12.3}, "spread_in_decades": 3.1}, {"celsius": 600, "log10_per_second": {"r²SCAN+rVV10": -2.5, "HSE06-D3(BJ)": -4.4, "rev-vdW-DF2": -3.0, "RPBE": -6.4}, "spread_in_decades": 1.9}]}, {"of": "From the path's start over the saddle. The molecule can desorb instead, so this doesn't rank gases by how readily they react.", "rates": [{"celsius": 25, "log10_per_second": {"r²SCAN+rVV10": -12.0, "HSE06-D3(BJ)": -15.8, "rev-vdW-DF2": -11.0, "RPBE": null}, "spread_in_decades": 4.8}, {"celsius": 250, "log10_per_second": {"r²SCAN+rVV10": -2.0, "HSE06-D3(BJ)": -4.2, "rev-vdW-DF2": -1.5, "RPBE": null}, "spread_in_decades": 2.7}, {"celsius": 600, "log10_per_second": {"r²SCAN+rVV10": 3.3, "HSE06-D3(BJ)": 2.1, "rev-vdW-DF2": 3.7, "RPBE": null}, "spread_in_decades": 1.6}]}, {"of": "Backwards from the path's end over the saddle.", "rates": [{"celsius": 25, "log10_per_second": {"r²SCAN+rVV10": -21.8, "HSE06-D3(BJ)": -25.0, "rev-vdW-DF2": -20.0, "RPBE": -21.2}, "spread_in_decades": 5.0}, {"celsius": 250, "log10_per_second": {"r²SCAN+rVV10": -7.0, "HSE06-D3(BJ)": -8.8, "rev-vdW-DF2": -6.0, "RPBE": -6.7}, "spread_in_decades": 2.8}, {"celsius": 600, "log10_per_second": {"r²SCAN+rVV10": 0.9, "HSE06-D3(BJ)": -0.2, "rev-vdW-DF2": 1.5, "RPBE": 1.1}, "spread_in_decades": 1.7}]}]}, "notes": ["Where two minima follow each other on the path, the saddle between them wasn't located. They can differ in conformation or in bonding.", "No saddle was located between intermediate 1 and the path's end. But a chain of 17 DFT points joins them, in steps of at most 0.45 Å for an atom and 0.15 Å for a bond, and in r²SCAN+rVV10 its top lies at -1.00 eV, against +0.79 eV for the saddle."], "states": {"about": "All of these are r²SCAN+rVV10's, unless a key names another method. An atom's number is its place in the cell, and a bonded neighbour is any atom within about 1.3 times the sum of the covalent radii, which at a saddle can be a mere contact. Energies count from the surface before the step, with any arriving gas far away. An imaginary wavenumber is from DFT's curvature along a direction that the optimiser's model gave, so its size is roughly a lower limit. Stiff vibrations are the harmonic ones above 1300 cm⁻¹, of the atoms around the reacting bonds alone. A slab's gap and edges are those of the whole thin slab at its k-points, surface states and underside included, so they aren't the material's own. Where a molecule has no bound empty level, its LUMO is a state of its box. The dipole is the whole cell's, and is positive where its positive end is on top. Bader's charges are from VASP's smooth valence density, in basins that critic2 found, and in tests lay up to 0.23 e from those of our DFT code (about 6% of Si's, and 10% of H's). ", "in_order": [{"state": "the surface before the step", "is": "a minimum", "bonded_neighbours_Å": {"Zn113": "O121 1.84, O107 1.91, O105 1.91", "O122": "Zn114 1.84, Zn100 1.91, Zn98 1.91"}, "bader_charges_e": {"Zn113": 1.22, "O122": -1.22}, "gap_eV": {"r²SCAN+rVV10": 1.23, "HSE06-D3(BJ)": 2.51}, "band_edges_from_the_vacuum_eV": {"r²SCAN+rVV10": {"highest_filled": -5.91, "lowest_empty": -4.68}, "HSE06-D3(BJ)": {"highest_filled": -6.72, "lowest_empty": -4.21}}, "dipole_e_Å": -0.02}, {"state": "the arriving gas", "is": "a molecule of CH₃F", "lengths_Å": {"F133–C129": 1.39}, "stiff_vibrations_per_cm": [1467, 1481, 1483, 3018, 3108, 3110], "bonded_neighbours_Å": {"C129": "H132 1.09, H130 1.09, H131 1.09, F133 1.39", "F133": "C129 1.39"}, "bader_charges_e": {"C129": 0.56, "F133": -0.67}, "homo_lumo_gap_eV": {"r²SCAN+rVV10": 8.3, "HSE06-D3(BJ)": 9.04}}, {"state": "the path's start", "is": "a minimum", "energy_eV": -0.62, "lengths_Å": {"F133–C129": 1.43, "Zn113–F133": 2.17, "O122–C129": 3.06}, "stiff_vibrations_per_cm": [1448, 1470, 1471, 3041, 3143, 3178], "bonded_neighbours_Å": {"Zn113": "O121 1.86, O107 1.94, O105 1.94, F133 2.17", "O122": "Zn114 1.85, Zn100 1.92, Zn98 1.92", "C129": "H130 1.09, H132 1.09, H131 1.09, F133 1.43", "F133": "C129 1.43, Zn113 2.17"}, "bader_charges_e": {"Zn113": 1.28, "O122": -1.22, "C129": 0.48, "F133": -0.68, "sum over the atoms from the gas": 0.01}, "gap_eV": {"r²SCAN+rVV10": 1.24, "HSE06-D3(BJ)": 2.52}, "dipole_e_Å": 0.29}, {"state": "the saddle", "is": "a saddle", "energy_eV": 0.79, "lengths_Å": {"F133–C129": 1.88, "Zn113–F133": 1.99, "O122–C129": 2.01}, "imaginary_wavenumber_per_cm": 537, "stiff_vibrations_per_cm": [1340, 1430, 3118, 3281, 3375], "bonded_neighbours_Å": {"Zn113": "O121 1.88, O107 2.04, O105 2.04, F133 1.99", "O122": "Zn114 1.89, Zn100 1.99, Zn98 1.99", "C129": "H131 1.07, H130 1.07, H132 1.08", "F133": "Zn113 1.99"}, "bader_charges_e": {"Zn113": 1.31, "O122": -1.16, "C129": 0.2, "F133": -0.66, "sum over the atoms from the gas": -0.14}, "gap_eV": {"r²SCAN+rVV10": 1.26, "HSE06-D3(BJ)": 2.53}, "dipole_e_Å": -0.06}, {"state": "intermediate 1", "is": "a minimum", "energy_eV": -1.0, "lengths_Å": {"F133–C129": 2.67, "Zn113–F133": 1.83, "O122–C129": 1.47}, "stiff_vibrations_per_cm": [1447, 1454, 1495, 2923, 3101, 3157], "bonded_neighbours_Å": {"Zn113": "F133 1.83, O121 1.89, O107 2.07, O105 2.07", "O122": "C129 1.47, Zn114 1.98, Zn98 2.05, Zn100 2.05", "C129": "H131 1.09, H130 1.09, H132 1.10, O122 1.47", "F133": "Zn113 1.83"}, "bader_charges_e": {"Zn113": 1.3, "O122": -1.18, "C129": 0.42, "F133": -0.77, "sum over the atoms from the gas": -0.21}, "gap_eV": {"r²SCAN+rVV10": 1.25, "HSE06-D3(BJ)": 2.53}, "dipole_e_Å": -0.17}, {"state": "the path's end", "is": "a minimum", "energy_eV": -1.27, "lengths_Å": {"F133–C129": 3.21, "Zn113–F133": 2.01, "O122–C129": 1.46}, "stiff_vibrations_per_cm": [1454, 1478, 1491, 2999, 3086, 3100], "bonded_neighbours_Å": {"Zn113": "O121 1.89, O107 1.98, O105 2.03, F133 2.01", "O122": "C129 1.46, Zn114 1.97, Zn98 2.06, Zn100 2.09", "C129": "H131 1.09, H132 1.09, H130 1.09, O122 1.46", "F133": "Zn113 2.01, Zn115 2.02"}, "bader_charges_e": {"Zn113": 1.3, "O122": -1.19, "C129": 0.41, "F133": -0.76, "sum over the atoms from the gas": -0.21}, "gap_eV": {"r²SCAN+rVV10": 1.22, "HSE06-D3(BJ)": 2.48}, "dipole_e_Å": 0.01, "other_bonds_since_the_reactants": "Zn115–F133 formed"}]}, "structures": {"about": "Positions in Å of the reacting groups and the atoms that hold them, with the vacuum along +z. The minima and saddles are r²SCAN+rVV10's. The slab is periodic in its plane, so two bonded atoms may be printed a cell apart.", "the path's start": "Zn98 0.02 -0.02 14.48; Zn100 3.23 -0.02 14.52; O105 0.01 1.94 14.37; O107 3.21 1.95 14.39; Zn113 1.61 2.74 15.15; Zn114 1.63 -2.46 14.96; Zn115 4.83 2.75 14.98; O121 1.62 4.59 15.33; O122 1.62 -0.65 15.33; C129 0.64 0.97 17.74; H130 1.23 0.05 17.68; H131 -0.27 0.87 17.14; H132 0.41 1.26 18.77; F133 1.43 2.01 17.19", "the saddle": "Zn98 0.04 -0.02 14.42; Zn100 3.20 -0.02 14.42; O105 0.10 1.96 14.45; O107 3.13 1.96 14.45; Zn113 1.62 2.88 15.46; Zn114 1.62 -2.65 15.01; Zn115 4.81 2.71 14.99; O121 1.62 4.75 15.30; O122 1.62 -0.79 15.35; C129 1.62 0.55 16.86; H130 2.58 0.79 16.46; H131 0.66 0.80 16.45; H132 1.61 -0.02 17.78; F133 1.62 2.35 17.38", "the path's end": "Zn98 -0.03 0.05 14.44; Zn100 3.32 0.03 14.39; O105 0.11 1.99 14.49; O107 3.19 1.91 14.17; Zn113 1.80 2.76 15.31; Zn114 1.62 -2.65 14.88; Zn115 4.64 2.65 15.35; O121 1.62 4.65 15.27; O122 1.63 -0.74 15.36; C129 1.66 -0.52 16.80; H130 2.51 -1.05 17.23; H131 1.81 0.55 17.00; H132 0.72 -0.86 17.24; F133 3.18 2.31 16.70"}, "run_times": ["search for the step's paths with the learned potential PET-MAD and D3(BJ) (133 atoms): 1,037 s on 16 vCPUs (AMD EPYC).", "starts for a second search with the learned potential PET-MAD and D3(BJ) (133 atoms): 254 s on 8 vCPUs (AMD EPYC).", "searches for saddles and their ends with a learned potential, and not DFT (133 atoms): 35 s on one shared H100.", "single points on a second search's paths with the learned potential PET-MAD and D3(BJ) (133 atoms): 60 s on 4 vCPUs (AMD EPYC).", "r²SCAN+rVV10 relaxation in VASP, with the learned potential PET-MAD choosing the steps, 8 runs (128 to 133 atoms): 607 to 6,812 s each on 32 vCPUs (AMD EPYC, Intel Xeon).", "r²SCAN+rVV10 single point in VASP, after a rough start in RPBE, 15 runs (128 to 133 atoms): 520 to 1,446 s each on 32 vCPUs (AMD EPYC, Intel Xeon).", "r²SCAN+rVV10 relaxation of a molecule in VASP, with the learned potential PET-MAD choosing the steps (5 atoms): 391 s on 8 vCPUs (AMD EPYC).", "r²SCAN+rVV10 single point of a molecule in VASP, after a rough start in RPBE (5 atoms): 122 s on 8 vCPUs (AMD EPYC).", "r²SCAN+rVV10 search for saddles and their ends in VASP, with the learned potential PET-MAD choosing the steps (133 atoms): 11,933 s on 32 vCPUs (AMD EPYC).", "rev-vdW-DF2 single point of a molecule in VASP, after a rough start in RPBE (5 atoms): 35 s on 8 vCPUs (AMD EPYC).", "RPBE single point of a molecule in VASP, after a rough start in RPBE (5 atoms): 16 s on 8 vCPUs (AMD EPYC).", "HSE06-D3(BJ) single point of a molecule in VASP, after a rough start in RPBE (5 atoms): 29 s on 8 vCPUs (AMD EPYC).", "rev-vdW-DF2 single point in VASP, after a rough start in RPBE, 8 runs (128 to 133 atoms): 597 to 1,442 s each on 16 vCPUs (AMD EPYC, Intel Xeon).", "RPBE single point in VASP, after a rough start in RPBE, 8 runs (128 to 133 atoms): 502 to 2,104 s each on 16 vCPUs (AMD EPYC, Intel Xeon).", "HSE06-D3(BJ) single point in VASP, after a rough start in RPBE, 8 runs (128 to 133 atoms): 1,227 to 6,176 s each on 32 vCPUs (AMD EPYC, Intel Xeon).", "r²SCAN+rVV10 force constants by finite differences in VASP, 9 runs (128 to 133 atoms): 9,687 to 36,048 s each on 32 vCPUs (AMD EPYC, Intel Xeon).", "r²SCAN+rVV10 force constants by finite differences in VASP (5 atoms): 581 s on 8 vCPUs (AMD EPYC).", "r²SCAN+rVV10 search for a saddle and its ends in VASP, with the learned potential PET-MAD choosing the steps (133 atoms): 7,800 s on 32 vCPUs (Intel Xeon).", "r²SCAN+rVV10 chain of points between two minima in VASP, with the learned potential PET-MAD choosing the steps (133 atoms): 10,264 s on 32 vCPUs (Intel Xeon)."]}